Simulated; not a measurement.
{"formula": "La4N2Te3", "space_group": "Pnma", "property": "relaxed structure and formation energy", "method": {"name": "r²SCAN+rVV10", "program": "dft", "known_error": "On compounds with a large volume per atom in our tests, it missed measured formation enthalpies by 0.06 eV per atom and volumes by 1.7% on average. Its competing phases and elements may have used any of our builds. Put on one zero, their energies agreed within 0.13 meV per atom in nine of ten, but about one magnetic run in fifty ended in another state."}, "notes": ["A learned potential took the relaxation's first steps, and DFT finished it. No distortion of lower symmetry was looked for, except any that an order of spins or orbitals brings, so the crystal may be unstable against one.", "The values with spin–orbit coupling rest on a further run, with no atom moved. All the others leave it out.", "The hull is built from a list of measured and predicted phases of these elements, in the same method. Most of those were relaxed by a learned potential and then loosely by DFT, which in a few left the potential's cell as it was.", "A label such as La1 counts that element's sites, in the structure's order.", "The formation energy is relative to double hcp La, N₂ molecules and trigonal Te.", "Without spin–orbit coupling, a narrow gap in r²SCAN+rVV10 of a compound of Sb, Te, Hg or Tl can be too wide as well as too narrow."], "structure": {"cell": {"a": 7.476, "b": 11.813, "c": 11.641}, "sites": [["La", "4c", 0.0885, 0.25, 0.1589], ["La", "4c", 0.2217, 0.25, 0.5297], ["La", "8d", 0.1479, 0.0508, 0.8906], ["N", "8d", 0.0553, 0.6218, 0.9664], ["Te", "4c", 0.4185, 0.25, 0.7701], ["Te", "8d", 0.0684, 0.5769, 0.6359]], "relaxed_in": "r²SCAN+rVV10", "before_relaxation": {"source": "a calculated one from the Materials Project", "space_group": "Pnma", "cell": {"a": 7.516, "b": 11.879, "c": 11.699}, "sites": [["La", "4c", 0.0887, 0.25, 0.1577], ["La", "4c", 0.2244, 0.25, 0.5305], ["La", "8d", 0.1474, 0.0498, 0.891], ["N", "8d", 0.0547, 0.6218, 0.967], ["Te", "4c", 0.418, 0.25, 0.7711], ["Te", "8d", 0.0675, 0.5781, 0.6367]]}}, "values": {"formation_energy_eV_per_atom": -1.927, "energy_above_hull_meV_per_atom": 0, "cohesive_energy_eV_per_atom": 5.71, "band_gap_eV": 1.09, "gap_is_direct": false, "least_direct_gap_eV": 1.3, "density_g_per_cm3": 6.24, "volume_Å3_per_atom": 28.56, "magnetic_order": "none", "formation_energy_with_spin_orbit_eV_per_atom": -1.923, "band_gap_with_spin_orbit_eV": 1.06, "least_direct_gap_with_spin_orbit_eV": 1.27, "dimensions_of_bonding": 3, "is_polar": false, "nearest_neighbours_Å": {"La–N": 2.33, "La–Te": 3.16}, "neighbours": {"La1": "2 N at 2.36 Å (80° apart) and 4 Te (2 at 3.29 and 2 at 3.36 Å) [LaN₂Te₄ trigonal prism]", "La2": "2 N at 2.37 Å (79° apart), 6 Te (4 at 3.16 to 3.55 and 2 at 4.21 Å) and 5 La (1 at 3.51, 2 at 4.02 and 2 at 4.07 Å)", "La3": "2 N at 2.33 and 2.40 Å (82° apart), 5 Te at 3.38 to 3.57 Å and 1 La at 3.58 Å", "N": "4 La at 2.33 to 2.40 Å", "Te1": "6 La at 3.16 to 3.46 Å", "Te2": "7 La (6 at 3.29 to 3.57 and 1 at 4.21 Å)"}, "lowest_mixture_of_other_formulas": [{"formula": "La3NTe3", "space_group": "P2_1/c", "share_of_atoms": 0.778, "formation_energy_eV_per_atom": -1.882, "structure_is_by_analogy": true}, {"formula": "LaN", "space_group": "I4mm", "share_of_atoms": 0.222, "formation_energy_eV_per_atom": -1.593, "structure_is_from": "our own calculations"}], "energy_above_that_mixture_meV_per_atom": -109}, "notes_on_the_results": {"notes": ["Through its 2 N and 4 Te, La1 shares edges with 11 La, and corners with 8 La (La–Te–La 112 to 167°). Through its 2 N and 6 Te, La2 shares faces with 6 La, edges with 7 La, and corners with 8 La. Through its 2 N and 5 Te, La3 shares faces with 3 La, edges with 9 La, and corners with 7 La.", "The LaN in the mixture lies 10 meV per atom below a measured form, which is in space group Fm-3m (COD 1537959).", "Learned potentials relaxed some other structures of this formula and put them higher, and DFT didn't calculate them, so one may still be lower. The nearest are in space groups C2/c and Pnna, and are estimated to lie about 30 and 35 meV per atom higher.", "The relaxed crystal is itself among the listed phases, one from the Materials Project, and the Materials Project or the COD lists a sample in its space group.", "No moments survive from a start with parallel spins.", "The band gap is indirect, from Γ to a point near k = (0.36, 0, 0). At their nearest, the two edges' k-points lie 0.30 Å⁻¹ apart. The least direct gap lies at Γ. Here k is in the reciprocal axes of the conventional cell."]}, "run_times": {"relaxation_and_ground_state": ["The learned potential PET-MAD, first guess at the structure, which DFT may not use (36 atoms): 9 s on 4 vCPUs (AMD EPYC).", "r²SCAN+rVV10 single point, 2 runs (36 atoms): 28 s (12 k-points, spin-polarised) and 30 s (54 k-points) on 16 vCPUs (AMD EPYC).", "r²SCAN+rVV10 single point (36 atoms, 8 k-points): 33 s on 4 vCPUs (AMD EPYC).", "r²SCAN+rVV10 relaxation (36 atoms, 12 k-points, 5 steps): 35 s on 16 vCPUs (AMD EPYC).", "r²SCAN+rVV10 single point with band energies, 3 runs (36 atoms, 12 k-points): from 18 s (bands at 6 k-points) to 80 s (bands at 47 k-points) on 16 vCPUs (AMD EPYC), summing to 2.2 min.", "r²SCAN+rVV10+SOC single point with band energies (36 atoms, 8 k-points, bands at 13 k-points): 93 s on 16 vCPUs (AMD EPYC).", "Together these used 88 vCPU-minutes."]}}